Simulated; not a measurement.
{"formula": "NiMoO4", "space_group": "P2/c", "property": "relaxed structure and formation energy", "method": {"name": "r²SCAN+U (U = 2.4 eV on Ni and 2.7 eV on Mo)", "program": "dft", "known_error": "On oxides and halides with a U in our tests, it missed measured formation enthalpies by 0.03 eV per atom and volumes by 1% on average. Its competing phases and elements may have used one too. Put on one zero, their energies agreed within 0.13 meV per atom in nine of ten, but about one magnetic run in fifty ended in another state."}, "notes": ["A learned potential took the relaxation's first steps, and DFT finished it. No distortion of lower symmetry was looked for, except any that an order of spins or orbitals brings, so the crystal may be unstable against one.", "The hull is built from a list of measured and predicted phases of these elements, in the same method. Most of those were relaxed by a learned potential and then loosely by DFT, which in a few left the potential's cell as it was.", "The energies of the metals with a U, and of O₂, F₂ and Cl₂, each have a shift that is fitted to measured formation enthalpies.", "A label such as O1 counts that element's sites, in the structure's order.", "The formation energy is relative to Ni's fitted energy, Mo's fitted energy and O₂'s fitted energy.", "Its gap is called direct or indirect in the zone of the magnetic cell, which is twice as large as the crystal's primitive cell and folds its bands.", "In our tests on oxides of divalent Mn or Ni, the gap in r²SCAN with a U was mostly too narrow, by up to 1.8 eV.", "r²SCAN+U can choose the wrong magnetic order, or give one to a crystal that really has none."], "structure": {"cell": {"a": 4.603, "b": 5.687, "c": 4.871, "beta": 90.77}, "sites": [["Ni", "2e", 0, 0.1611, 0.25], ["Mo", "2f", 0.5, 0.6862, 0.25], ["O", "4g", 0.2425, 0.122, 0.9056], ["O", "4g", 0.2798, 0.3922, 0.4341]], "relaxed_in": "r²SCAN+U (U = 2.4 eV on Ni and 2.7 eV on Mo)", "before_relaxation": {"source": "a calculated one from the Materials Project", "space_group": "P2/c", "cell": {"a": 4.558, "b": 5.659, "c": 4.865, "beta": 90.75}, "sites": [["Ni", "2e", 0, 0.158, 0.25], ["Mo", "2f", 0.5, 0.6854, 0.25], ["O", "4g", 0.2407, 0.121, 0.9071], ["O", "4g", 0.2774, 0.3906, 0.432]]}}, "values": {"formation_energy_eV_per_atom": -1.743, "energy_above_hull_meV_per_atom": 0, "band_gap_eV": 2.46, "gap_is_direct": false, "least_direct_gap_eV": 2.55, "density_g_per_cm3": 5.69, "volume_Å3_per_atom": 10.63, "magnetic_order": "antiferromagnetic", "kind_of_order_is_decided_in_this_method": true, "net_moment_μB_per_formula_unit": 0.0, "dimensions_of_bonding": 3, "is_polar": false, "nearest_neighbours_Å": {"Mo–O": 1.79, "Ni–O": 2.04}, "neighbours": {"Ni": "6 O (4 at 2.04 and 2 at 2.09 Å) [NiO₆ octahedron, angles 80 to 100°]", "Mo": "6 O (2 at 1.79, 2 at 1.88 and 2 at 2.16 Å) [MoO₆ octahedron, uneven bonds, angles 74 to 105°]", "O1": "1 Mo at 1.79 Å and 2 Ni at 2.04 and 2.09 Å", "O2": "2 Mo at 1.88 and 2.16 Å and 1 Ni at 2.04 Å"}, "shortest_distances_of_other_pairs_Å": {"Ni–Ni": 3.05, "Mo–Mo": 3.23, "Ni–Mo": 3.44}, "lowest_mixture_of_other_formulas": [{"formula": "MoO3", "space_group": "P2_1/c", "share_of_atoms": 0.667, "formation_energy_eV_per_atom": -1.901, "structure_is_from": "the Materials Project"}, {"formula": "NiO", "space_group": "Fm-3m", "share_of_atoms": 0.333, "formation_energy_eV_per_atom": -1.234, "structure_is_from": "the Materials Project"}], "energy_above_that_mixture_meV_per_atom": -65}, "measured": ["The measured magnetic order is antiferromagnetic, at low temperature (quoted by Gómez et al., Chemistry of Materials, 2026).", "The measured Néel temperature is 60 K (quoted by Gómez et al., Chemistry of Materials, 2026).", "A real order can be non-collinear, or repeat over a longer distance than any of the few arrangements that are calculated.", "Measured: band gap 1.7 eV (polycrystal, 295 K, optical reflectance edge).", "Measured on NiMoO4 (C2/m): formation enthalpy -251.3 kcal/mol (298 K).", "Measured on NiMoO4 (C2/m): formation enthalpy -251.3 kcal/mol, or -1.816 eV/atom (298 K)."], "notes_on_the_results": {"notes": ["Through its 6 O, Ni shares edges with 2 Ni, and corners with 8 Mo. Through its 6 O, Mo shares edges with 2 Mo, and corners with 8 Ni.", "The MoO₃ in the mixture lies 29 meV per atom below a measured form, which is in space group Pnma (COD 9014987).", "Another structure of this formula, one from the Materials Project in space group C2/m, lies 4 meV per atom above the crystal, which counts as a tie, and its volume is about 16% larger.", "The relaxed crystal is itself among the listed phases, one from the Materials Project, and the Materials Project or the COD lists a sample in its space group.", "Occupations of the d shells' natural orbitals, out of 1 for each spin, with U = 2.7 eV on Mo and 2.4 eV on Ni: Ni, majority 1.00 × 3, 0.99, 0.98 and minority 0.99 × 3, 0.14, 0.13; Mo, 0.41, 0.40, 0.38, 0.37, 0.35 in both spins."]}, "run_times": {"relaxation_and_ground_state": ["r²SCAN+U single point, 14 runs: from 7 s (12 atoms, 72 k-points, light settings) to 2.0 min (24 atoms, 150 k-points, spin-polarised) on 4 vCPUs, summing to 5.0 min.", "r²SCAN+U single point, 7 runs (spin-polarised): from 7 s (24 atoms, 45 k-points, light settings) to 14 s (12 atoms, 300 k-points) on 16 vCPUs, summing to 65 s.", "r²SCAN+U relaxation (12 atoms, 72 k-points, spin-polarised, 7 steps): 22 s on 4 vCPUs (Intel Xeon 6975P-C).", "r²SCAN+U single point with band energies, 2 runs (24 atoms, 150 k-points, spin-polarised): 24 s (bands at 91 k-points) and 65 s (bands at 50 k-points) on 16 vCPUs.", "r²SCAN+U single point with band energies (24 atoms, 150 k-points, bands at 30 k-points, spin-polarised): 4 s on one H100 GPU.", "Together these used 62 vCPU-minutes and 4 s of an H100."]}}